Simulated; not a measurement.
{"formula": "FeCoIrAl", "space_group": "F-43m", "property": "orbital make-up of the electronic states", "method": {"name": "r²SCAN, with Löwdin's projections of the states", "program": "our DFT code", "known_error": "In our tests on 61 crystals, our DFT code and VASP agreed within 0.05 eV on a centre and 1 point on a share nine times in ten, but another choice of orbitals often changes a share by 10 to 60% of itself, and typically moves a centre by 0.1 eV, or by 0.3 for an early metal's d and 0.7 for a metal's p."}, "notes": ["Our DFT code projects the states on free atoms' orbitals, made orthogonal by Löwdin's method, and our own script averages over energy, so counts and shares are approximate.", "A shell's centre is the mean energy of the middle 80% of its filled states, over all its element's atoms, and its marks are the means around their 10% and 90% points. Its count includes its share of the bonds, so a formally empty shell has one too.", "Energies are from the Fermi level, and states are counted down to −12 eV, or −17 for Al 3p. A shell may have gaps between its marks, so its centre is a mean and needn't be a level. Weight in a distant band can pull a mark far out, and the centre too.", "Densities of states are of both spins, and are converged to about 5%, except beside narrow peaks and in dips. Those at the Fermi level are averaged over about 0.1 eV, so beside a steep edge they take in its tail.", "The rest of the states lies in shells that aren't named, such as most elements' outer s, or in no orbital, as between the atoms. Most metals' empty p shells aren't projected on, so their neighbours' counts and shares take in part of that weight.", "These states are calculated without spin–orbit coupling, which would split Ir 5d.", "The remaining notes are on the crystal's structure and ground state.", "r²SCAN puts the magnetic metals Cr, Fe and Co too low in energy beside many of their compounds, so one that has been made can seem unstable, most of all where that element is among its competing phases.", "r²SCAN can give a metal moments that are too large, or that the real one lacks, and can choose the wrong order."], "values": {"filled_shells": {"Fe 3d": {"electrons_per_atom": 6.5, "centre_eV": -3.83, "lower_mark_eV": -5.8, "upper_mark_eV": -1.7}, "Co 3d": {"electrons_per_atom": 7.9, "centre_eV": -2.36, "lower_mark_eV": -4.6, "upper_mark_eV": -1.0}, "Ir 5d": {"electrons_per_atom": 8.2, "centre_eV": -3.6, "lower_mark_eV": -5.9, "upper_mark_eV": -1.4}, "Al 3p": {"electrons_per_atom": 2.6, "centre_eV": -4.36, "lower_mark_eV": -7.4, "upper_mark_eV": -1.4}}, "states_at_the_fermi_level_per_eV_per_atom": 0.15, "mean_states_per_eV_per_atom_in_ranges_from_the_fermi_level": {"−1.5 to 0 eV": 0.67, "−0.3 to 0 eV": 0.16, "0 to 0.3 eV": 0.16, "0 to 1.5 eV": 0.78}, "shares_at_the_fermi_level_percent": {"Ir 5d": 29, "Al 3p": 23, "Co 3d": 15, "Fe 3d": 8, "the rest": 24}, "states_at_the_fermi_level_per_eV_per_atom_of_its_element": {"Fe 3d": 0.048, "Co 3d": 0.093, "Ir 5d": 0.18, "Al 3p": 0.14}}, "structure": {"cell": {"a": 5.876}, "sites": [["Fe", "4a", 0, 0, 0], ["Co", "4c", 0.25, 0.25, 0.25], ["Ir", "4d", 0.75, 0.75, 0.75], ["Al", "4b", 0.5, 0.5, 0.5]], "relaxed_in": "r²SCAN", "starting_structure": "a calculated one from the Open Quantum Materials Database"}, "ground_state": {"method": "r²SCAN", "program": "our DFT code", "energy_above_hull_meV_per_atom": 71, "magnetic_order": "ferromagnetic"}, "notes_on_the_results": {"notes": ["Within 1.5 eV of the Fermi level the density of states, per eV and atom and averaged over about 0.1 eV, is highest (1.99) at the lower end of that range. Within 1.5 eV of the Fermi level it is lowest (0.15) at the Fermi level."]}, "run_times": {"this_property": ["Our DFT code, r²SCAN single point with density of states (4 atoms, 11×11×11 k-mesh, 19×19×19 k-mesh for the density of states, spin-polarised): 41 s on 4 vCPUs (AMD EPYC)."]}}